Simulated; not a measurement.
{"formula": "Na2H4TeO6", "space_group": "C2/c", "property": "one free layer's structure and bands, and the energy to peel it off the crystal", "method": {"name": "r²SCAN+rVV10, with HSE06 for the gap that is marked so", "program": "dft", "known_error": "In our tests its exfoliation energies lay within the wide scatter of measurements for three crystals and 35% under the one measurement for a fourth, the gaps of 11 monolayers were on average a fifth narrower than tunnelling spectra give on a substrate (which itself narrows them), and the ionisation energies of three dichalcogenides were within 0.15 eV of the usual values on a substrate, so that with the narrow gaps their affinities came out 0.4 to 0.6 eV too large, while wide-gap BN's ionisation energy was 1.5 eV too small. Those tests were all without HSE06."}, "notes": ["The layers touch through hydrogen atoms and may be held by hydrogen bonds, which hold none of the crystals in our tests.", "Here k is in the reciprocal vectors of the layer's cell.", "The layer's other figures leave out spin–orbit coupling.", "The shortest contact between the crystal's layers is H–O.", "The layer was relaxed with about 14 Å of vacuum between its images, keeping its symmetry, and wasn't tested for distortions or unstable vibrations. Its cell is converged to about 0.3% by its stress, with any steps made between relaxations in fixed cells.", "The space group and the ground state are the bulk crystal's, as are the sizes of the errors in the later notes, though their warnings about the method hold for the layer too.", "The remaining notes are on the crystal's structure and ground state.", "The gap in r²SCAN+rVV10 is typically 20 to 30% too narrow, by our tests."], "caution": "Some of these results are doubtful; see the notes after them.", "values": {"exfoliation_energy_meV_per_Å2": 58.6, "exfoliation_energy_meV_per_atom": 132, "exfoliation_energy_without_relaxing_the_layer_meV_per_Å2": 79.8, "layer_band_gap_eV": 3.72, "layer_gap_is_direct": null, "layer_least_direct_gap_eV": 3.77, "layer_least_direct_gap_at": "Γ", "layer_band_gap_hse06_eV": 4.77, "layer_band_gap_with_spin_orbit_eV": 3.72, "layer_ionisation_energy_eV": 5.86, "layer_electron_affinity_eV": 2.14, "layer_magnetic_order": "none", "layer_thickness_between_outermost_nuclei_Å": 4.02, "layer_strain_when_freed_percent": {"least": 0.3, "greatest": 0.5}, "layer_spacing_in_the_crystal_Å": 4.47, "shortest_contact_between_layers_Å": 1.7}, "structure": {"free_layer": {"layer_group_in_its_standard_setting": "c211", "cell": {"a": 5.796, "b": 5.852, "gamma": 119.69}, "columns": ["element", "x", "y", "height_Å"], "atoms": [["Na", 0.1584, 0.3169, 0.0], ["Na", 0.8143, 0.6285, 0.0], ["H", 0.2645, 0.0258, -2.012], ["H", 0.5699, 0.782, -1.856], ["H", 0.2121, 0.782, 1.856], ["H", 0.7613, 0.0258, 2.012], ["Te", 0.5067, 0.0133, 0.0], ["O", 0.7636, 0.2448, -1.143], ["O", 0.2, 0.9736, -1.113], ["O", 0.4893, 0.7079, -1.004], ["O", 0.2187, 0.7079, 1.004], ["O", 0.7736, 0.9736, 1.113], ["O", 0.4812, 0.2448, 1.143]], "relaxed_in": "r²SCAN+rVV10"}, "bulk_crystal": {"cell": {"a": 5.781, "b": 10.113, "c": 8.969, "beta": 94.61}, "sites": [["Na", "4e", 0, 0.1374, 0.25], ["Na", "4e", 0, 0.7987, 0.25], ["H", "8f", 0.0555, 0.3474, 0.0263], ["H", "8f", 0.2399, 0.0525, 0.5239], ["Te", "4e", 0, 0.4781, 0.25], ["O", "8f", 0.1202, 0.3321, 0.1308], ["O", "8f", 0.1263, 0.3954, 0.6275], ["O", "8f", 0.202, 0.0345, 0.6286]], "relaxed_in": "r²SCAN+rVV10", "starting_structure": "a calculated one from the Open Quantum Materials Database"}}, "ground_state": {"method": "r²SCAN+rVV10", "program": "dft", "energy_above_hull_meV_per_atom": 0, "magnetic_order": "none"}, "notes_on_the_results": {"notes": ["The layer changes its shape when it's freed, with atoms moving by up to 0.6 Å.", "The layer's gap comes out indirect, with its valence top at a point near k = (0.31, 0.34) and its conduction bottom at Γ, but by under 0.1 eV, too little for the method to settle.", "In HSE06, by the DFT code, at the same positions and without spin–orbit coupling, the layer's gap is 4.77 eV, direct or nearly so. The crystal's gap in HSE06 is 4.92 eV.", "In the DFT code's r²SCAN+rVV10, the layer's gap is 3.72 eV with spin–orbit coupling and 3.72 eV without."]}, "run_times": {"this_property": ["r²SCAN+rVV10 single point, 4 runs: from 7 s (26 atoms, 48 k-points) to 15 s (13 atoms, 16 k-points, cell with vacuum) on 4 vCPUs, summing to 41 s.", "r²SCAN+rVV10 single point, 9 runs (26 atoms, 48 k-points): 4 to 8 s each on 16 vCPUs (AMD EPYC), summing to 56 s.", "r²SCAN+rVV10 relaxation in a fixed cell, 6 runs: from 6 s (13 atoms, 16 k-points, cell with vacuum, 5 steps) to 21 s (26 atoms, 48 k-points, 11 steps) on 16 vCPUs, summing to 86 s.", "r²SCAN+rVV10 single point with band energies, 4 runs (13 atoms, 16 k-points, cell with vacuum): from 8 s (bands at 34 k-points) to 10 s (bands at 27 k-points) on 16 vCPUs (AMD EPYC), summing to 37 s.", "HSE06 single point with band energies, 2 runs (bands at 1 k-point): 12 s (13 atoms, 12 k-points, cell with vacuum) and 15 s (26 atoms, 24 k-points) on 16 vCPUs (AMD EPYC).", "r²SCAN+rVV10+SOC single point with band energies (13 atoms, 12 k-points, bands at 12 k-points, cell with vacuum): 12 s on 16 vCPUs (AMD EPYC).", "Together these used 61 vCPU-minutes."]}}